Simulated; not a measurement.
{"formula": "CsIn3F10", "space_group": "Pmma", "property": "band gap", "method": {"name": "HSE06, without phonons or spin–orbit coupling, but for the values that name the coupling", "program": "dft"}, "notes": ["Coordinates of k are in the reciprocal axes of the conventional cell."], "values": {"band_gap_eV": 6.07, "gap_type": "direct", "valence_top_at": "Γ", "conduction_bottom_at": "Γ", "least_direct_gap_eV": 6.07, "band_gap_with_spin_orbit_eV": 6.07}, "structure": {"cell": {"a": 8.142, "b": 7.778, "c": 6.822}, "sites": [["Cs", "2e", 0.25, 0, 0.0219], ["In", "2b", 0, 0.5, 0], ["In", "4h", 0, 0.2302, 0.5], ["F", "2d", 0, 0.5, 0.5], ["F", "2f", 0.25, 0.5, 0.075], ["F", "4i", 0.0286, 0, 0.6737], ["F", "4k", 0.25, 0.2207, 0.4334], ["F", "8l", 0.0445, 0.3023, 0.8032]], "relaxed_in": "r²SCAN", "starting_structure": "a calculated one from the Materials Cloud three-dimensional crystals database, as copied in the data set Massive Atomic Diversity"}, "ground_state": {"method": "r²SCAN", "program": "dft", "energy_above_hull_meV_per_atom": 0, "band_gap_eV": 4.69, "magnetic_order": "none"}, "notes_on_the_results": {"notes": ["The valence bands are as high at the zone-boundary point k = (0, 0.5, 0), to within 0.01 eV.", "Spin–orbit coupling doesn't change the gap in r²SCAN on this structure, and so is taken not to change HSE06's."], "on_the_method": {"known_error": "In our tests on 19 halides to which it gave over 6 eV, HSE06 was 2 eV narrower than the measured gap on average."}}, "run_times": {"this_property": ["HSE06 single point with band energies (28 atoms, 3×3×3 k-mesh, bands at 7 k-points): 47 s on 16 vCPUs (AMD EPYC).", "r²SCAN+SOC single point with band energies (28 atoms, 24 k-points, with a search for the band edges over many further k-points): 29 s on 16 vCPUs (AMD EPYC).", "Together these used 20 vCPU-minutes.", "Of these, the runs added for a study of the band edges with spin–orbit coupling (methods run: r²SCAN+SOC) used 7.7 vCPU-minutes.", "A calculation may also rest on runs that weren't added for it."]}}